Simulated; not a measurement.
{"formula": "LaCu2In", "space_group": "Fm-3m", "property": "vacancy", "of": {"defect": "Cu vacancy", "charge": 0}, "method": {"name": "r²SCAN supercell, relaxed in a fixed cell", "program": "dft", "known_error": "In 25 pure metals the vacancy's energy was 0.3 eV from the measured one on average and up to 1.1 eV off; no alloy or metallic compound was checked, and of magnetic compounds only two oxides, whose O vacancies were 0.3 and 0.9 eV too high."}, "notes": ["It is in a supercell of 48 atoms that repeats every 9.7 Å.", "The remaining notes are on the crystal's structure and ground state.", "A real form can lie above another if it is made at high pressure or temperature. DFT can also misrank two forms, as r²SCAN puts rutile above anatase, and hcp Co above bcc."], "structure": {"cell": {"a": 6.852}, "sites": [["La", "4a", 0, 0, 0], ["Cu", "8c", 0.25, 0.25, 0.25], ["In", "4b", 0.5, 0.5, 0.5]], "relaxed_in": "r²SCAN", "starting_structure": "a measured one from the Crystallography Open Database"}, "values": {"formation_energy_with_its_atom_put_in_its_element_eV": -0.05, "the_same_with_no_atom_moved_eV": 0.1, "element_as": "fcc Cu (space group Fm-3m)", "change_of_net_moment_muB": 0.0}, "ground_state": {"method": "r²SCAN", "program": "dft", "energy_above_hull_meV_per_atom": 68, "magnetic_order": "none"}, "notes_on_the_results": {"notes": ["Since its energy is below zero, the perfect crystal would give up some Cu to the element.", "Relaxing moves the nearest atoms: 4 La by 0.12 Å inwards on average; 4 In by 0.11 Å outwards; 6 Cu by 0.05 Å outwards on average.", "A learned potential (PET-OMat) gave DFT its first guess, and found no other low minimum by pushing the atoms around this vacancy.", "The remaining notes are on the crystal's structure and ground state.", "Another structure of this formula, one from Alexandria in space group Pmma, lies 32 meV per atom below the crystal."]}, "run_times": {"this_property": ["The learned potential PET-OMat, relaxations of a supercell with a vacancy (47 atoms, 1 defect position): 26 s on 16 vCPUs (AMD EPYC).", "r²SCAN relaxation in a fixed cell, 2 runs (18 k-points, 4 steps): 41 s (47 atoms) and 41 s (48 atoms) on 16 vCPUs (AMD EPYC).", "r²SCAN single point, 4 runs (47 atoms): from 26 s (18 k-points) to 2.5 min (144 k-points) on 16 vCPUs (AMD EPYC), summing to 5.2 min.", "r²SCAN single point, 2 runs (4 atoms): 3 s (6×6×6 k-mesh) and 7 s (12×12×12 k-mesh) on 4 vCPUs (AMD EPYC).", "Together these used 1.9 vCPU-hours.", "Its runs, timed or not, include those on the perfect crystal, but not any shared ones behind its element's energy."]}}